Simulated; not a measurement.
{"formula": "Ti2CoNiPt2Al2", "space_group": "P-4m2", "property": "magnetic moments under pressure", "method": {"name": "r²SCAN, from cells of slightly less and more volume with the shape and atoms relaxed, at 0 K", "program": "dft", "known_error": "In our tests of r²SCAN on three strongly magnetic metals, the net moment's fall with pressure was within 12% of the measured one in two of them, but three times too small in YFe₂, and in 29 crystals whose d ln m/d ln V was 1 or more, another meta-GGA found no magnetic order in half, and typically differed by a factor of two in the rest."}, "notes": ["The values leave out spin–orbit coupling.", "The remaining notes are on the crystal's structure and ground state.", "r²SCAN can give a metal moments that are too large, or that the real one lacks, and can choose the wrong order."], "caution": "The crystal's structure or ground state is in some doubt; see the notes after the results.", "structure": {"cell": {"a": 4.311, "c": 5.994}, "sites": [["Ti", "2g", 0, 0.5, 0.2524], ["Co", "1a", 0, 0, 0], ["Ni", "1c", 0.5, 0.5, 0.5], ["Pt", "1b", 0.5, 0.5, 0], ["Pt", "1d", 0, 0, 0.5], ["Al", "2g", 0, 0.5, 0.75]], "relaxed_in": "r²SCAN", "starting_structure": "a calculated one from the Open Quantum Materials Database"}, "values": {"log_moment_slope_with_log_volume": 0.53, "hydrostatic_bulk_modulus_GPa": 190}, "ground_state": {"method": "r²SCAN", "program": "dft", "energy_above_hull_meV_per_atom": 0, "magnetic_order": "antiferromagnetic", "kind_of_order_is_decided_in_this_method": false}, "notes_on_the_results": {"notes": ["With 2% less and more volume (steps of 0.02 in ln V), and the shape and atoms relaxed, in the same magnetic order, the pressure changes by +3.98 and −3.64 GPa, which is a bulk modulus of 190 GPa. Each 1% of volume changes a by 0.33% and c by 0.35%.", "The integral of the spin density's size, which is 0.27 μB per atom, changes by −1.06% when squeezed and by +1.05% when stretched, so d ln m/d ln V is 0.53.", "The remaining notes are on the crystal's structure and ground state.", "The magnetic order is undecided, since the lowest states are too close to rank with confidence."]}, "run_times": {"this_property": ["r²SCAN relaxation in a fixed cell, 8 runs (16 atoms, 384 k-points, spin-polarised): from 37 s (2 steps) to 2.4 min (4 steps) on 16 vCPUs, summing to 11 min."]}}